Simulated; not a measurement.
{"formula": "KHS3", "space_group": "P2_1", "property": "effective masses", "method": {"name": "r²SCAN without spin–orbit coupling or phonons, as the bare bands' conductivity masses, averaged over each edge's carriers at 300 K", "program": "The DFT code and BoltzTraP2 26.3.1", "known_error": "In our tests against HSE06 with spin–orbit coupling, r²SCAN's mean masses were 8% off for the electrons of 12 semiconductors and 13% off for the holes of nine, which were mostly too light."}, "notes": ["A carrier's mass is the harmonic mean over directions.", "The distance to the next band is the least at one k-point, among the states within 0.1 eV of the edge.", "Coordinates of k are in the reciprocal axes of the conventional cell.", "The remaining notes are on the crystal's structure and ground state.", "The gap in r²SCAN is typically 20 to 30% too narrow, by our tests."], "values": {"electron_mass_mₑ": 1.9, "electron_masses_by_direction_mₑ": {"at 10° from c": 1.5, "along b": 1.6, "at 10° from the normal to the bc plane": 3.3}, "electron_density_of_states_mass_mₑ": 1.8, "effective_density_of_conduction_states_at_300_K_per_cm3": 6e+19, "conduction_bottom_at": "zone-boundary point k = (0.5, 0, −0.5)", "distance_to_the_next_conduction_band_eV": 0.33, "hole_mass_mₑ": 1.8, "hole_masses_by_direction_mₑ": {"at 4° from the normal to the bc plane": 0.77, "along b": 3.7, "at 4° from c": 7.9}, "hole_density_of_states_mass_mₑ": 2.6, "effective_density_of_valence_states_at_300_K_per_cm3": 1e+20, "valence_top_at": "zone-boundary point k = (0, 0, 0.5)", "distance_to_the_next_valence_band_eV": 0.11}, "structure": {"cell": {"a": 5.098, "b": 7.624, "c": 6.24, "beta": 107.76}, "sites": [["K", "2a", 0.0319, 0, 0.3019], ["H", "2a", 0.2634, 0.089, 0.8735], ["S", "2a", 0.0777, 0.4175, 0.2179], ["S", "2a", 0.3667, 0.6099, 0.3468], ["S", "2a", 0.4826, 0.2092, 0.9036]], "relaxed_in": "r²SCAN", "starting_structure": "a calculated one from the Alexandria database"}, "ground_state": {"method": "r²SCAN", "program": "dft", "energy_above_hull_meV_per_atom": 28, "magnetic_order": "none"}, "run_times": {"this_property": ["r²SCAN single point with band energies (10 atoms, 40 k-points, bands at 78 k-points): 16 s on 4 vCPUs (AMD EPYC).", "r²SCAN single point with band energies, 4 runs (10 atoms, 40 k-points): from 10 s (bands at 289 k-points) to 12 s (bands at 320 k-points) on 16 vCPUs (AMD EPYC), summing to 42 s.", "BoltzTraP2, band interpolation and Boltzmann transport (10 atoms, 4 bands, 594 irreducible k-points): 9 s on 4 vCPUs (AMD EPYC).", "Together these used 13 vCPU-minutes."]}}